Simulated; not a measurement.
{"property": "adsorption energy", "adsorbate": "iPrOH", "adsorbate_name": "isopropanol", "adsorbate_formula": "C3H8O", "surface": "bare β-Mo₂N(001)", "series": ["Adsorption of water and the alcohols, ROH, on bare β-Mo₂N(001), changing the group R", "Adsorption of iPrOH on the bare (100) faces of cubic nitrides and carbides, changing the compound"], "definition": "The energy of the slab with one adsorbate, less those of the relaxed clean slab and the free adsorbate, so that a negative one means binding. It has no zero-point, thermal or spin–orbit term.", "method": "Plane-wave PAW DFT, with a dipole correction and Gaussian smearing of 0.2 eV, extrapolated to none. r²SCAN+rVV10 relaxed the slabs at a cutoff of 570 eV with a shifted 2×2 mesh, and their energies are single points with a Γ-centred 3×3 mesh. rev-vdW-DF2 and vdW-DF2 each relaxed the lowest structure and its references again, with no search of its own (so a looser form may be lower in it) and with the slab scaled to its own lattice, at 510 eV (570 for vdW-DF2). The free adsorbate is in a box, at Γ with 0.01 eV of smearing, relaxed from a conformer that the learned potential OrbMol chose. The DFT code's cutoffs are the middle of a smooth edge, and its single points have its search for lower electronic states. The slab's runs have no spin, though r²SCAN+rVV10 would lower the clean one's free energy at this smearing by 0.04 eV by making it magnetic, which is probably an artefact.", "slab": "The slab was cut from the bulk crystal, with 4 atomic layers. The lowest 2 are held at the bulk's places. The best arrangements from annealing with the learned potential PET-MAD-S were at most 0.01 eV lower in DFT. Its cell has 64 Mo and 32 N, and one adsorbate on one side, which is 0.69 per nm².", "search": "The learned potential PET-MAD with D3 and another learned potential proposed poses from 240 starts and 48 further moves. DFT took a few steps in 10 trials, and went on to relax 4. The search was for the whole molecule, and didn't look for its reactions, whose products may lie much lower. Starts were put in contact, so a barrier may lie between the gas and a structure here.", "known_errors": "Against 5 measured energies of small molecules on RuO₂, IrO₂ and TiN, r²SCAN+rVV10 failed our check. It missed them by 0.47 eV on average (41% of their mean), mostly binding too strongly. The other methods' errors in the energies were 31% in rev-vdW-DF2, 17% in vdW-DF2 and 36% in RPBE. Against the RPA on its own structures, on Cu, Ru, Mo and TiN, r²SCAN+rVV10 bound molecules more strongly by 0.42 eV on average (44%, in 38 cases), and atoms and radicals by 0.45 eV (12%, in 17). rev-vdW-DF2 did so by 21% and 13%. In 70 random cases, two searches that were at least as thorough as this one differed by over 0.05 eV in five (by up to 1.2 eV, or about 50%), and in a sixth only one of them found a minimum with the molecule whole. So a lower structure is missed in a few per cent or more. In 25 cases, 1.3 to 2 times the area moved the energy by 0.02 eV on average (1%), and 0.19 at most. On ten metallic faces two more held layers moved CO's and O's energies by 0.06 eV on average (2%), and by 0.13 at most.", "notes": ["The energies here count from a higher, metastable form."], "adsorption_energy_eV": {"r²SCAN+rVV10": -1.2, "rev-vdW-DF2": -1.04, "vdW-DF2": -0.89}, "agreement": "The 3 functionals agree on the sign. They span 0.31 eV, or 26% of r²SCAN+rVV10's value.", "log10_of_the_desorption_rate_per_s": {"about": "Only an estimate, which takes the binding energy for the barrier. Its prefactor of 1e16 per second is assumed, and could be off by two or three powers of ten. Each 0.1 eV of error in the energy is about another, and r²SCAN+rVV10 mostly binds too strongly, so the true rate is probably higher, and may lie outside the range. A reaction may come first.", "150 °C": {"r²SCAN+rVV10": 2, "range_over_the_functionals": [2, 5]}, "300 °C": {"r²SCAN+rVV10": 5, "range_over_the_functionals": [5, 8]}}, "in_r²SCAN+rVV10": {"geometry": {"about": "A bond here is a distance within 0.4 Å of the sum of two covalent radii, or 0.3 Å with H.", "binding": "Its O is bonded to 1 Mo of the surface.", "bonds_to_the_surface": {"adsorbate O (which had bonds to 1 C and 1 H) to surface Mo (which had 3 N among its neighbours)": {"ang": [2.26], "bond_index_ICOBI": [0.28]}}, "height_of_its_lowest_O_over_the_outermost_Mo_and_N_ang": 2.15, "its_most_changed_bonds_free_and_adsorbed_ang": {"C–O": [[1.432, 1.463]], "C–C": [[1.519, 1.509], [1.513, 1.514]]}, "angles_free_and_adsorbed_deg": {"at its bonded O": [[108.0], [108.6]]}, "largest_move_in_the_slab_but_for_H_ang": {"N": 0.06}, "shortest_distance_to_its_periodic_images_ang": 8.46}, "parts_of_the_energy_eV": {"straining_the_slab": 0.07, "straining_the_adsorbate": 0.05, "joining_the_two_in_those_shapes": -1.32}, "rVV10's_term_within_the_whole_eV": -0.4, "bader_charges_e": {"net_on_the_adsorbate's_atoms": -0.03, "at_its_closest_bonds_before_and_after": {"adsorbate O (which had bonds to 1 C and 1 H)": [-1.11, -1.15], "surface Mo (which had 3 N among its neighbours)": [0.94, 1.06]}}, "dipole_of_the_free_adsorbate_debye": 1.6, "work_function_clean_and_covered_eV": [3.79, 3.1], "d_band_centre_of_the_clean_site_from_the_fermi_level_eV": {"Mo": -0.35}, "structure": {"about": "In Å, from the slab's nearest atom, with z along the outward normal.", "cell_ang": [[12.014, 0.0, 0.0], [0.0, 12.014, 0.0], [0.0, 0.0, 27.0]], "adsorbate": ["C -2.10 0.35 3.24", "C -0.61 0.60 3.30", "C -0.25 2.06 3.14", "O 0.09 -0.14 2.26", "H -2.51 0.76 2.31", "H -2.33 -0.72 3.28", "H -2.61 0.84 4.07", "H -0.20 0.23 4.25", "H 0.83 2.19 3.07", "H -0.73 2.47 2.24", "H -0.63 2.64 3.99", "H -0.07 -1.09 2.39"], "nearest_atoms_of_the_slab": ["Mo 0.00 0.00 0.00", "Mo 0.00 3.00 -0.13", "Mo -3.02 -0.02 -0.13", "N -1.52 -1.53 0.21", "N -1.51 4.50 0.26", "N -4.52 1.50 0.26", "N 1.52 1.51 0.21", "Mo -0.02 -3.03 -0.14", "Mo -3.02 3.00 -0.04", "Mo 3.01 0.00 -0.14", "Mo 3.03 3.03 -0.04"]}}, "as_the_other_functionals_relaxed_it": {"rev-vdW-DF2": {"lattice_longer_by_percent": 0.3, "bond_from_its_O_to_Mo_ang": 2.27}, "vdW-DF2": {"lattice_longer_by_percent": 2.9, "bond_from_its_O_to_Mo_ang": 2.35}}, "orbital_levels_from_the_vacuum_eV": {"about": "An empty level within 1.2 eV of the vacuum is left out.", "r²SCAN+rVV10": {"free_adsorbate": {"highest_filled": -6.49}}}, "runs_below": "They are those on the slab with its adsorbate, and any that ran out of memory. The references' had like inputs, and are left out with their warnings. The first steps were stopped after six on purpose, which the DFT code can call a failure.", "run_times": ["relaxations with a learned potential, and not DFT (108 atoms): 13 s on one shared H100.", "search for poses with the learned potential PET-MAD-S 1.6.0 and D3 (108 atoms): 1,637 s on 16 vCPUs (AMD EPYC).", "r²SCAN+rVV10 first steps from several poses in the DFT code, 3 runs (108 atoms): 1,888 to 3,207 s each on 8 vCPUs (Intel Xeon).", "r²SCAN+rVV10 relaxation, 4 runs (108 atoms): 413 to 1,325 s each on 8 vCPUs (AMD EPYC, Intel Xeon).", "r²SCAN+rVV10 single point, 2 runs (108 atoms): 570 to 1,238 s each on 16 vCPUs (Intel Xeon).", "rev-vdW-DF2 relaxation (108 atoms): 1,040 s on 8 vCPUs (Intel Xeon).", "rev-vdW-DF2 single point (108 atoms): 173 s on 16 vCPUs (Intel Xeon).", "vdW-DF2 relaxation (108 atoms): 1,032 s on 8 vCPUs (Intel Xeon).", "vdW-DF2 single point (108 atoms): 228 s on 16 vCPUs (Intel Xeon)."]}